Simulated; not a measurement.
{"formula": "V2MnCoIr2Al2", "space_group": "P-4m2", "property": "relaxed structure and formation energy", "method": {"name": "r²SCAN", "program": "dft", "known_error": "On magnetic metals in our tests, it missed measured formation enthalpies by 0.08 eV per atom and volumes by 2% on average. Its competing phases and elements may have used any of our builds. Put on one zero, their energies agreed within 0.13 meV per atom in nine of ten, but about one magnetic run in fifty ended in another state."}, "notes": ["A learned potential took the relaxation's first steps, and DFT finished it. No distortion of lower symmetry was looked for, except any that an order of spins or orbitals brings, so the crystal may be unstable against one.", "The values with spin–orbit coupling rest on a further run, with no atom moved and the spins started along c. All the others leave it out.", "The hull is built from a list of measured and predicted phases of these elements, in the same method. Most of those were relaxed by a learned potential and then loosely by DFT, which in a few left the potential's cell as it was.", "In our tests the cohesive energies of 22 transition metals missed by 0.4 eV per atom on average, and a compound carries its elements' errors in proportion.", "The states at the Fermi level are averaged over about 0.1 eV.", "A label such as Ir1 counts that element's sites, in the structure's order.", "Our list of phases has no other structure of this formula, so none was compared.", "r²SCAN puts the magnetic metals Cr, Fe and Co too low in energy beside many of their compounds, so one that has been made can seem unstable, most of all where that element is among its competing phases. In our tests, the formation energies of CoSb, Co₂P, Zr₂Co, HfCo₂, FeGe, FeSi and Cr₃Si lay about 0.1 to 0.2 eV per atom above measured ones, but those of Pt's alloys with Cr or Fe (CrPt₃, FePt, FePt₃ and Fe₃Pt) lay about as far below.", "r²SCAN can give a metal moments that are too large, or that the real one lacks, and can choose the wrong order."], "caution": "Some of these results are doubtful; see the notes after them.", "values": {"formation_energy_eV_per_atom": -0.625, "energy_above_hull_meV_per_atom": 44, "cohesive_energy_eV_per_atom": 5.47, "band_gap_eV": 0.0, "states_at_fermi_level_per_eV_per_atom": 0.49, "unenhanced_sommerfeld_coefficient_mJ_per_K2_per_mol_of_atoms": 1.16, "density_g_per_cm3": 10.28, "volume_Å3_per_atom": 13.21, "magnetic_order": "ferrimagnetic", "kind_of_order_is_decided_in_this_method": false, "net_moment_μB_per_formula_unit": 0.42, "formation_energy_with_spin_orbit_eV_per_atom": -0.621, "band_gap_with_spin_orbit_eV": 0.0, "states_at_fermi_level_with_spin_orbit_per_eV_per_atom": 0.51, "dimensions_of_bonding": 3, "is_polar": false, "nearest_neighbours_Å": {"Co–Al": 2.54, "Ir–Al": 2.54, "V–Ir": 2.56, "V–Mn": 2.56}, "neighbours": {"V": "2 Mn at 2.56 Å, 4 Ir (2 at 2.56 and 2 at 2.60 Å), 2 Co at 2.60 Å and 6 Al (1 at 2.95, 4 at 2.98 and 1 at 3.02 Å)", "Mn": "4 V at 2.56 Å, 4 Al at 2.62 Å and 6 Ir at 2.98 Å", "Co": "4 Al at 2.54 Å, 4 V at 2.60 Å and 6 Ir at 2.98 Å", "Ir1": "4 V at 2.56 Å, 4 Al at 2.62 Å, 4 Mn at 2.98 Å and 2 Co at 2.98 Å", "Ir2": "4 Al at 2.54 Å, 4 V at 2.60 Å, 4 Co at 2.98 Å and 2 Mn at 2.98 Å", "Al": "2 Co at 2.54 Å, 4 Ir (2 at 2.54 and 2 at 2.62 Å), 2 Mn at 2.62 Å and 6 V (1 at 2.95, 4 at 2.98 and 1 at 3.02 Å)"}, "lowest_mixture_of_other_formulas": [{"formula": "V3Ir", "space_group": "Pm-3n", "share_of_atoms": 0.321, "formation_energy_eV_per_atom": -0.563, "structure_is_from": "the Materials Project"}, {"formula": "CoIr5Al6", "space_group": "Cmmm", "share_of_atoms": 0.295, "formation_energy_eV_per_atom": -0.97, "structure_is_from": "Alexandria"}, {"formula": "CoIrAl2", "space_group": "Fm-3m", "share_of_atoms": 0.188, "formation_energy_eV_per_atom": -0.816, "structure_is_from": "the Materials Project"}, {"formula": "Mn2Co", "space_group": "I4/mmm", "share_of_atoms": 0.161, "formation_energy_eV_per_atom": -0.227, "structure_is_from": "our own calculations"}, {"formula": "Mn2VAl", "space_group": "Fm-3m", "share_of_atoms": 0.036, "formation_energy_eV_per_atom": -0.359, "structure_is_from": "the Materials Project"}], "energy_above_that_mixture_meV_per_atom": 44}, "structure": {"cell": {"a": 4.208, "c": 5.967}, "sites": [["V", "2g", 0, 0.5, 0.2454], ["Mn", "1a", 0, 0, 0], ["Co", "1c", 0.5, 0.5, 0.5], ["Ir", "1b", 0.5, 0.5, 0], ["Ir", "1d", 0, 0, 0.5], ["Al", "2g", 0, 0.5, 0.739]], "relaxed_in": "r²SCAN", "before_relaxation": {"source": "a calculated one from the Open Quantum Materials Database", "space_group": "P-4m2", "cell": {"a": 4.157, "c": 5.958}, "sites": [["V", "2g", 0, 0.5, 0.2435], ["Mn", "1a", 0, 0, 0], ["Co", "1c", 0.5, 0.5, 0.5], ["Ir", "1b", 0.5, 0.5, 0], ["Ir", "1d", 0, 0, 0.5], ["Al", "2g", 0, 0.5, 0.7454]]}}, "notes_on_the_results": {"notes": ["The formation energy is relative to bcc V, antiferromagnetic δ-Mn (lower in r²SCAN than its usual form), ferromagnetic fcc Co (lower in r²SCAN than its usual form), fcc Ir and fcc Al.", "The magnetic order is undecided, since the lowest states are too close to rank with confidence."]}, "run_times": {"relaxation_and_ground_state": ["The learned potential PET-OMat, first guess at the structure, which DFT may not use (8 atoms): 10 s on 4 vCPUs (AMD EPYC).", "r²SCAN single point, 3 runs (8 atoms, spin-polarised): from 2.4 min (96 k-points) to 3.3 min (392 k-points, light settings) on 4 vCPUs (AMD EPYC), summing to 8.9 min.", "r²SCAN relaxation, 4 runs (8 atoms, spin-polarised): from 11 s (392 k-points, 4 steps) to 21 s (360 k-points, 8 steps) on 16 vCPUs (AMD EPYC), summing to 60 s.", "r²SCAN single point, 16 runs (8 atoms): from 11 s (490 k-points, light settings) to 45 s (864 k-points, spin-polarised) on 4 vCPUs (AMD EPYC), summing to 7.5 min.", "r²SCAN single point, 7 runs (16 atoms, spin-polarised, light settings): from 27 s (256 k-points) to 64 s (245 k-points) on 16 vCPUs (AMD EPYC), summing to 4.7 min.", "r²SCAN single point with band energies (8 atoms, 810 k-points, bands at 207 k-points, spin-polarised): 18 s on 16 vCPUs (AMD EPYC).", "r²SCAN single point with density of states (8 atoms, 245 k-points, 1,960-point k-mesh for the density of states, spin-polarised): 15 s on 16 vCPUs (AMD EPYC).", "r²SCAN+SOC single point with density of states (8 atoms, 245 k-points, 1,960-point k-mesh for the density of states): 33 s on 16 vCPUs (AMD EPYC).", "Together these used 2.9 vCPU-hours."]}}